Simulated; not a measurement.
{"formula": "K2PtSeS", "space_group": "Imm2", "property": "effective masses", "method": {"name": "r²SCAN+rVV10 without spin–orbit coupling or phonons, as the bare bands' conductivity masses, averaged over each edge's carriers at 300 K", "program": "The DFT code and BoltzTraP2 26.3.1", "known_error": "In our tests against HSE06 with spin–orbit coupling, r²SCAN's mean masses were 8% off for the electrons of 12 semiconductors and 13% off for the holes of nine, which were mostly too light."}, "notes": ["A carrier's mass is the harmonic mean over directions.", "The distance to the next band is the least at one k-point, among the states within 0.1 eV of the edge.", "Spin–orbit coupling on its heavy atoms can change the masses markedly.", "Values are capped at 50 mₑ. A heavier mass is only rough, and the interpolation's noise can make it far too light.", "Coordinates of k are in the reciprocal axes of the conventional cell.", "The remaining notes are on the crystal's structure and ground state.", "The gap in r²SCAN+rVV10 is typically 20 to 30% too narrow, by our tests."], "values": {"electron_mass_mₑ": 0.63, "electron_masses_by_direction_mₑ": {"along a": 0.34, "along c": 0.55, "along b": 22}, "electron_density_of_states_mass_mₑ": 2.8, "effective_density_of_conduction_states_at_300_K_per_cm3": 1.2e+20, "conduction_bottom_at": "near k = (0.26, 0, 0.5)", "distance_to_the_next_conduction_band_eV": 2.18, "hole_mass_mₑ": 1.7, "hole_masses_by_direction_mₑ": {"along a": 0.81, "along c": 2.0, "along b": "over 50"}, "hole_density_of_states_mass_mₑ": 4.9, "effective_density_of_valence_states_at_300_K_per_cm3": 2.7e+20, "valence_top_at": "zone-boundary point k = (0, 1, 0)", "distance_to_the_next_valence_band_eV": 0.65}, "structure": {"cell": {"a": 3.672, "b": 9.467, "c": 7.191}, "sites": [["K", "4d", 0, 0.1956, 0], ["Pt", "2a", 0, 0, 0.4785], ["Se", "2b", 0, 0.5, 0.2096], ["S", "2b", 0, 0.5, 0.7681]], "relaxed_in": "r²SCAN+rVV10", "starting_structure": "a calculated one from the Open Quantum Materials Database"}, "ground_state": {"method": "r²SCAN+rVV10", "program": "dft", "energy_above_hull_meV_per_atom": 6, "magnetic_order": "none"}, "notes_on_the_results": {"notes": ["Holes, whose edge lies at the zone-boundary point k = (0, 1, 0): 0.81 mₑ along a, 1.98 along c and 51 along b, with a harmonic mean of 1.70. Their density-of-states mass, with all bands and valleys, is 4.85 mₑ. At the edge's own wavevector, the next band lies 0.86 eV lower. Among the states within 0.1 eV of the edge, that vertical distance falls to about 0.65 eV."]}, "run_times": {"this_property": ["r²SCAN+rVV10 single point with band energies, 2 runs (5 atoms, 80 k-points): 14 s (bands at 117 k-points) and 16 s (bands at 78 k-points) on 4 vCPUs (Intel Xeon).", "r²SCAN+rVV10 single point with band energies, 4 runs (5 atoms, 80 k-points): from 13 s (bands at 294 k-points) to 16 s (bands at 320 k-points) on 16 vCPUs (Intel Xeon), summing to 56 s.", "BoltzTraP2, band interpolation and Boltzmann transport (5 atoms, 2 bands, 705 irreducible k-points): 41 s on 4 vCPUs (AMD EPYC).", "Together these used 20 vCPU-minutes."]}}